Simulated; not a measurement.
{"formula": "CrNiB", "space_group": "C2/m", "property": "orbital make-up of the electronic states", "method": {"name": "r²SCAN, with Löwdin's projections of the states", "program": "our DFT code", "known_error": "In our tests on 61 crystals, our DFT code and VASP agreed within 0.05 eV on a centre and 1 point on a share nine times in ten, but another choice of orbitals often changes a share by 10 to 60% of itself, and typically moves a centre by 0.1 eV, or by 0.3 for an early metal's d and 0.7 for a metal's p."}, "notes": ["Our DFT code projects the states on free atoms' orbitals, made orthogonal by Löwdin's method, and our own script averages over energy, so counts and shares are approximate.", "A shell's centre is the mean energy of the middle 80% of its filled states, over all its element's atoms, and its marks are the means around their 10% and 90% points. Its count includes its share of the bonds, so a formally empty shell has one too.", "Energies are from the Fermi level, and states are counted down to −12 eV, or −17 for Cr 3d and B 2p. A shell may have gaps between its marks, so its centre is a mean and needn't be a level. Weight in a distant band can pull a mark far out, and the centre too.", "Densities of states are of both spins, and are converged to about 5%, except beside narrow peaks and in dips. Those at the Fermi level are averaged over about 0.1 eV, so beside a steep edge they take in its tail.", "The rest of the states lies in shells that aren't named, such as most elements' outer s, or in no orbital, as between the atoms. Most metals' empty p shells aren't projected on, so their neighbours' counts and shares take in part of that weight.", "The remaining notes are on the crystal's structure and ground state.", "r²SCAN puts the magnetic metals Cr, Fe and Co too low in energy beside many of their compounds, so one that has been made can seem unstable, most of all where that element is among its competing phases.", "r²SCAN can give a metal moments that are too large, or that the real one lacks, and can choose the wrong order."], "values": {"filled_shells": {"Cr 3d": {"electrons_per_atom": 5.1, "centre_eV": -2.46, "lower_mark_eV": -5.7, "upper_mark_eV": -0.5}, "Ni 3d": {"electrons_per_atom": 8.8, "centre_eV": -2.46, "lower_mark_eV": -4.5, "upper_mark_eV": -0.7}, "B 2p": {"electrons_per_atom": 2.7, "centre_eV": -4.74, "lower_mark_eV": -8.0, "upper_mark_eV": -1.7}}, "states_at_the_fermi_level_per_eV_per_atom": 0.43, "mean_states_per_eV_per_atom_in_ranges_from_the_fermi_level": {"−1.5 to 0 eV": 1.01, "−0.3 to 0 eV": 0.53, "0 to 0.3 eV": 0.46, "0 to 1.5 eV": 0.6}, "shares_at_the_fermi_level_percent": {"Cr 3d": 49, "Ni 3d": 36, "B 2p": 10, "the rest": 5}, "states_at_the_fermi_level_per_eV_per_atom_of_its_element": {"Cr 3d": 0.64, "Ni 3d": 0.46, "B 2p": 0.12}}, "structure": {"cell": {"a": 8.071, "b": 2.996, "c": 5.728, "beta": 126.15}, "sites": [["Cr", "4i", 0.0822, 0, 0.3437], ["Ni", "4i", 0.3163, 0, 0.9053], ["B", "4i", 0.3741, 0, 0.3366]], "relaxed_in": "r²SCAN", "starting_structure": "a calculated one from the Alexandria database"}, "ground_state": {"method": "r²SCAN", "program": "our DFT code", "energy_above_hull_meV_per_atom": 31, "magnetic_order": "antiferromagnetic"}, "notes_on_the_results": {"notes": ["Within 1.5 eV of the Fermi level the density of states, per eV and atom and averaged over about 0.1 eV, is highest (1.38) at −1.05 eV. It stays above half of that from −1.93 to −0.23 eV, which reaches beyond those 1.5 eV. Within 1.5 eV of the Fermi level it is lowest (0.43) at −0.05 eV."]}, "run_times": {"this_property": ["Our DFT code, r²SCAN single point with density of states (6 atoms, 13×13×13 k-mesh, 25×25×25 k-mesh for the density of states, spin-polarised): 4.0 min on 16 vCPUs (AMD EPYC)."]}}